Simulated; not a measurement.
{"formula": "CdSO4", "space_group": "Pmn2_1", "property": "phonon spectrum", "method": {"name": "harmonic phonons by finite displacements in r²SCAN", "program": "The DFT code for the forces and phonopy 4.13 for the interpolation, with our own scripts for the force constants and sums", "known_error": "In our tests of r²SCAN on insulators without moments, the highest optical frequency at Γ, without any longitudinal shift, was typically 1.3% from the measured one (91 crystals) and the entropy at 298 K 1.2% (62), with nine in ten within about 6 and 4%, but one soft polar mode was 30% too low."}, "notes": ["The force constants are from frozen waves at 10 distinct wavevectors, on a superlattice that is at least 13 Å across.", "The LO–TO splitting is from Born charges and ε∞ found by perturbation theory with r²SCAN.", "The optical frequencies at Γ are without the shift of the longitudinal modes.", "The sums over the modes are given whether or not the crystal survives to each temperature, and leave out anharmonicity and thermal expansion.", "An instability between the calculated wavevectors could be missed, as could a weak one to a uniform strain.", "The Debye temperature is that of a Debye spectrum with the same mean frequency, and can lie far from the usual one, which rests on the sound waves.", "The dispersion's lines are in the reciprocal axes of the conventional cell, and run from Γ up to the wave that doubles the primitive cell. A point with * is interpolated, which is least sure for the lowest branches, and can make a real mode imaginary. At ζ = 0 the longitudinal modes have their shift for that direction.", "Wavevectors q are in the reciprocal axes of the conventional cell.", "The remaining notes are on the crystal's structure and ground state.", "The gap in r²SCAN is typically 20 to 30% too narrow, by our tests."], "structure": {"cell": {"a": 6.578, "b": 4.712, "c": 4.741}, "sites": [["Cd", "2a", 0, 0.1389, 0], ["S", "2a", 0, 0.666, 0.478], ["O", "2a", 0, 0.3593, 0.4181], ["O", "2a", 0, 0.7005, 0.7879], ["O", "4b", 0.1796, 0.8066, 0.3478]], "relaxed_in": "r²SCAN", "starting_structure": "a measured one from the Crystallography Open Database"}, "values": {"has_imaginary_modes": false, "highest_frequency_cm-1": 1231, "optical_frequencies_at_gamma_cm-1": [64, 66, 83, 121, 127, 131, 141, 144, 154, 166, 179, 262, 271, 271, 281, 411, 417, 491, 498, 574, 584, 587, 589, 664, 668, 994, 999, 1039, 1081, 1095, 1108, 1122, 1139], "highest_longitudinal_frequency_at_gamma_cm-1": 1230, "frequencies_at_zone_boundary_cm-1": {"q = (1/2, 1/2, 1/2)": [38, 38, 68, 68, 106, 106, 121, 121, 128, 128, 152, 152, 196, 196, 247, 247, 268, 268, 422, 422, 505, 505, 579, 579, 588, 588, 670, 670, 994, 994, 1076, 1076, 1132, 1132, 1152, 1152], "q = (0, 1/2, 1/2)": [41, 41, 62, 62, 75, 75, 102, 102, 130, 130, 152, 152, 192, 192, 267, 267, 272, 272, 423, 423, 505, 505, 583, 583, 584, 584, 669, 669, 994, 994, 1065, 1065, 1129, 1129, 1162, 1162], "q = (1/2, 0, 0)": [46, 46, 52, 52, 113, 113, 122, 122, 145, 145, 167, 167, 180, 180, 252, 252, 271, 271, 414, 414, 495, 495, 581, 581, 592, 592, 667, 667, 997, 997, 1086, 1086, 1115, 1115, 1150, 1150], "q = (1/2, 1/2, 0)": [47, 47, 94, 94, 107, 107, 136, 136, 148, 148, 151, 151, 198, 198, 215, 215, 280, 280, 418, 418, 496, 496, 581, 581, 590, 590, 671, 671, 995, 995, 1061, 1061, 1100, 1100, 1186, 1186], "q = (1/2, 0, 1/2)": [52, 52, 101, 101, 112, 112, 118, 118, 151, 151, 158, 158, 190, 190, 221, 221, 265, 265, 421, 421, 502, 502, 579, 579, 588, 588, 671, 671, 996, 996, 1063, 1063, 1113, 1113, 1171, 1171], "q = (0, 1/2, 0)": [58, 59, 62, 82, 84, 101, 120, 127, 139, 147, 154, 157, 184, 193, 252, 254, 265, 286, 416, 421, 495, 497, 575, 588, 589, 589, 670, 672, 994, 997, 1052, 1079, 1096, 1105, 1128, 1231], "q = (0, 0, 1/2)": [62, 62, 66, 66, 107, 107, 117, 117, 142, 142, 162, 162, 178, 178, 248, 248, 266, 266, 420, 420, 501, 501, 582, 582, 586, 586, 672, 672, 996, 996, 1065, 1065, 1114, 1114, 1168, 1168]}, "dispersion_cm-1": {"(ζ, 0, 0)": {"ζ = 0": [0, 0, 0, 64, 66, 83, 121, 127, 141, 144, 154, 166, 167, 179, 262, 271, 271, 304, 411, 419, 491, 498, 584, 586, 587, 589, 664, 668, 994, 999, 1081, 1095, 1108, 1122, 1139, 1157], "ζ = 1/4*": [27, 28, 55, 63, 78, 105, 124, 125, 137, 145, 159, 167, 172, 177, 252, 271, 271, 287, 412, 417, 492, 497, 582, 584, 589, 591, 665, 668, 995, 998, 1082, 1092, 1110, 1120, 1142, 1155], "ζ = 1/2": [46, 46, 52, 52, 113, 113, 122, 122, 145, 145, 167, 167, 180, 180, 252, 252, 271, 271, 414, 414, 495, 495, 581, 581, 592, 592, 667, 667, 997, 997, 1086, 1086, 1115, 1115, 1150, 1150]}, "(0, ζ, 0)": {"ζ = 0": [0, 0, 0, 64, 66, 84, 127, 131, 141, 144, 154, 166, 179, 181, 262, 271, 281, 293, 411, 417, 491, 499, 574, 584, 589, 595, 664, 679, 995, 999, 1039, 1081, 1095, 1108, 1125, 1230], "ζ = 1/4*": [35, 37, 67, 70, 82, 102, 120, 130, 130, 149, 152, 168, 168, 184, 258, 263, 277, 284, 414, 419, 493, 498, 574, 584, 589, 594, 668, 675, 995, 997, 1044, 1088, 1088, 1117, 1118, 1230], "ζ = 1/2": [58, 59, 62, 82, 84, 101, 120, 127, 139, 147, 154, 157, 184, 193, 252, 254, 265, 286, 416, 421, 495, 497, 575, 588, 589, 589, 670, 672, 994, 997, 1052, 1079, 1096, 1105, 1128, 1231]}, "(0, 0, ζ)": {"ζ = 0": [0, 0, 0, 66, 66, 83, 121, 131, 138, 144, 154, 166, 175, 179, 262, 271, 281, 290, 411, 417, 491, 498, 574, 587, 589, 591, 668, 679, 994, 999, 1039, 1095, 1098, 1122, 1139, 1187], "ζ = 1/4*": [37, 43, 63, 66, 93, 94, 126, 128, 133, 134, 161, 170, 171, 176, 258, 262, 273, 275, 415, 419, 495, 499, 576, 585, 587, 591, 668, 677, 993, 999, 1046, 1086, 1102, 1127, 1145, 1181], "ζ = 1/2": [62, 62, 66, 66, 107, 107, 117, 117, 142, 142, 162, 162, 178, 178, 248, 248, 266, 266, 420, 420, 501, 501, 582, 582, 586, 586, 672, 672, 996, 996, 1065, 1065, 1114, 1114, 1168, 1168]}}, "density_of_states": {"bin_width_cm-1": 100, "percent_of_modes": [13, 26, 11, 0, 9, 14, 6, 0, 0, 6, 6, 10, 1]}, "mean_frequency_cm-1": 469, "mean_frequency_by_element_cm-1": {"Cd": 112, "S": 679, "O": 506}, "debye_temperature_of_the_mean_frequency_K": 901, "widest_gap_cm-1": 314, "branch_groups": [{"branches": 14, "range_cm-1": [0, 201], "kinetic_energy_percent": {"O": 51, "Cd": 38, "S": 11}}, {"branches": 4, "range_cm-1": [215, 304], "kinetic_energy_percent": {"O": 73, "Cd": 15, "S": 12}}, {"branches": 2, "range_cm-1": [411, 423], "kinetic_energy_percent": {"O": 99}}, {"branches": 2, "range_cm-1": [491, 505], "kinetic_energy_percent": {"O": 98}}, {"branches": 4, "range_cm-1": [574, 595], "kinetic_energy_percent": {"O": 77, "S": 23}}, {"branches": 2, "range_cm-1": [664, 679], "kinetic_energy_percent": {"O": 78, "S": 22}}, {"branches": 2, "range_cm-1": [993, 999], "kinetic_energy_percent": {"O": 99}}, {"branches": 6, "range_cm-1": [1039, 1231], "kinetic_energy_percent": {"O": 57, "S": 43}}], "zero_point_energy_meV_per_atom": 87.3, "vibrational_free_energy_meV_per_atom": {"50 K": 87, "100 K": 84, "200 K": 73, "298 K": 55, "600 K": -32, "1000 K": -200}, "vibrational_entropy_J_per_K_mol_atoms": {"50 K": 2.5, "100 K": 7.0, "200 K": 14.7, "298 K": 20.7, "600 K": 34.1, "1000 K": 45.7}, "isochoric_heat_capacity_J_per_K_mol_atoms": {"50 K": 4.4, "100 K": 8.7, "200 K": 13.5, "298 K": 16.6, "600 K": 21.5, "1000 K": 23.5}, "isochoric_specific_heat_at_298_K_J_per_g_K": 0.479, "mean_on_site_force_constant_N_per_m": {"Cd": 122, "S": 1206, "O": 359}, "rms_displacement_along_one_axis_at_298_K_Å": {"Cd": 0.115, "S": 0.092, "O": 0.121}, "rms_displacement_along_one_axis_at_0_K_Å": {"Cd": 0.043, "S": 0.043, "O": 0.064}, "rms_displacement_by_axis_at_298_K_Å": {"Cd": {"a": 0.097, "b": 0.126, "c": 0.121}, "S": {"a": 0.089, "b": 0.09, "c": 0.095}, "O": {"a": 0.121, "b": 0.121, "c": 0.121}}}, "measured": ["The measured heat capacity is 16.6 J/(K·mol of atoms), at 25 °C (quoted by Hamer, Journal of Research of the National Bureau of Standards, Section A: Physics and Chemistry, 1972).", "The measured standard entropy is 20.51 J/(K·mol of atoms), at 25 °C (quoted by Hamer, Journal of Research of the National Bureau of Standards, Section A: Physics and Chemistry, 1972).", "A measured heat capacity is at constant pressure, and so tends to lie above one at constant volume. It also includes any share of the spins and of the conduction electrons.", "A measured entropy includes any share of the spins and of the conduction electrons, and what expansion adds, which a value at a fixed volume leaves out.", "Measured: heat capacity 100 J/(mol K), or 16.7 J/(K·mol of atoms) (298 K).", "Measured: heat capacity 99.6 J/(mol K) (298.15 K, calorimetry).", "Measured: heat capacity 99.6 J/(mol K), or 16.6 J/(K·mol of atoms) (298.15 K, calorimetry).", "Measured: standard entropy 123 J/(mol K) (orthorhombic, 298 K).", "Measured: standard entropy 123.05 J/(mol K).", "Measured: standard entropy 123 J/(mol K), or 20.5 J/(K·mol of atoms) (orthorhombic, 298 K)."], "ground_state": {"method": "r²SCAN", "program": "dft", "energy_above_hull_meV_per_atom": 0, "magnetic_order": "none"}, "notes_on_the_results": {"notes": ["The zone's boundary is listed only where a wave doubles the cell. The softest mode there has 73% of its kinetic energy on Cd and 23% on O."]}, "run_times": {"this_property": ["r²SCAN single point, 92 runs: from 10 s (12 atoms, 64 k-points) to 26 s (24 atoms, 32 k-points) on 4 vCPUs (AMD EPYC), summing to 29 min.", "r²SCAN single point, 40 runs (48 atoms, 16 k-points): 12 to 20 s each on 16 vCPUs (AMD EPYC), summing to 10 min.", "r²SCAN DFPT permittivity and Born charges with their ground state (12 atoms, 72 k-points, further k-points of its own for the field's response): 11 s on 16 vCPUs (AMD EPYC).", "phonopy, phonon spectrum and thermal properties from given force constants (12 atoms): 3 s on 4 vCPUs (AMD EPYC).", "phonopy, phonon density of states from given force constants (12 atoms): 2 s on 4 vCPUs (AMD EPYC).", "phonopy, phonon dispersion from given force constants (12 atoms): 2 s on 4 vCPUs (AMD EPYC).", "Together these used 4.7 vCPU-hours."]}}